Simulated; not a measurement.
{"formula": "Mg2GeI6", "space_group": "P-31m", "property": "lattice thermal conductivity", "of": {"temperature_K": 600}, "method": {"name": "the phonons' Boltzmann equation with three-phonon, four-phonon and isotope scattering, and wave-like tunnelling between branches, on forces from r²SCAN+rVV10", "program": "The DFT code, phono3py 4.13 and FourPhonon 1.3, with our own scripts for the force constants", "known_error": "In our tests near 300 K, some in PBEsol, crystals that were too anharmonic for this method or had imaginary modes came out at 0.3 to 4 times the measured value."}, "notes": ["The crystal is taken as perfectly ordered, and any mixing of its elements on one kind of site, as in a solid solution, would usually lower the conductivity, and greatly if their masses differ widely.", "Wavevectors q are in the reciprocal axes of the conventional cell.", "The values leave out spin–orbit coupling.", "The remaining notes are on the crystal's structure and ground state.", "The gap of a halide in r²SCAN+rVV10 is typically 25 to 35% too narrow, by our tests."], "caution": "Some of these results are doubtful; see the notes after them.", "structure": {"cell": {"a": 7.251, "c": 6.878}, "sites": [["Mg", "2c", "1/3", "2/3", 0], ["Ge", "1a", 0, 0, 0], ["I", "6k", 0.3407, 0, 0.2454]], "relaxed_in": "r²SCAN+rVV10", "starting_structure": "a calculated one from the Alexandria database"}, "values": {"conductivity_W_per_m_K": null}, "ground_state": {"method": "r²SCAN+rVV10", "program": "dft", "energy_above_hull_meV_per_atom": 2, "magnetic_order": "none"}, "notes_on_the_results": {"notes": ["The conductivity isn't settled, since in displacements as large as thermal motion's at 600 K the cubic forces are 32.0% of the harmonic ones, and we trust force constants of the lattice at rest only up to 30%. The fitted force constants give no imaginary phonon.", "Its phonons' widths are on average 13.6% of their frequencies, where we trust this perturbation theory only up to 8%. The solution itself came to 0.81 W/(m K), as a mean over directions. That and the figures below may be far off, and count as no values. In our tests, crystals that were too anharmonic mostly came out at 0.4 to 0.9 times their measured conductivities, but CuI at 4 times. The force constants were fitted to the forces in 100 randomly displaced supercells, with Born charges found by perturbation theory with r²SCAN.", "By direction, the solution came to 1.06 W/(m K) in the plane of a and b, and 0.31 along c. Across weak bonds the value is the least sure: in three layered crystals, other random supercells moved it by 11 to 24%, and the ratio of the best direction to the worst by up to 37%.", "The heat capacity is 1.18 MJ/(m³ K). In displacements as large as classical thermal motion's, the cubic forces are 32% of the harmonic ones. The strongest bonds set that figure, which says little of a loosely held atom. Over all the modes, most of which carry little heat, the phonons' widths are on average 13.6% of their frequencies. Four-phonon collisions make 15% of the scattering of those that carry the heat.", "Half of the heat is carried by phonons below 29 cm⁻¹, and nine tenths below 61, in a spectrum that reaches 255 and whose widest gap runs from 140 to 169. Half is carried by free paths of over 10 nm, in modes that hold 1.8% of the heat capacity. Half is carried by phonons that are faster than 1.6 km/s, and half by those that live longer than 5.4 ps. These medians follow whichever modes still carry the heat, so more scattering can raise them. Those figures are of the mean over directions. In the worst one, half of the heat is carried by modes that hold 0.27% of the heat capacity, and the carriers' velocities have a median component that way of 1.1 km/s, and their lifetimes a median of 12 ps. In the best, those are 1.2%, 1.4 km/s and 4.6 ps.", "By frequency, in steps of 10 cm⁻¹ from zero, the shares of the heat are 8, 25, 20, 15, 10, 11, 5 and 2%, with 4% above 80. By branch, counted from the lowest at each wavevector, the first 6 carry 23, 25, 30, 7, 3 and 3%, and the other 21 together 9%.", "These are the 8 modes with the largest shares of the heat on this mesh of 1,331 wavevectors, each with its number of equivalent wavevectors, its frequency, speed and lifetime, and their joint share: branch 3 at q = (1/11, 0, 0), ×6, 15 cm⁻¹, 3.1 km/s, 29 ps, 4.7%; branch 3 at q = (1/11, 0, 1/11), ×12, 16 cm⁻¹, 2.8 km/s, 18 ps, 4.3%; branch 2 at q = (1/11, 0, 1/11), ×12, 10 cm⁻¹, 1.9 km/s, 28 ps, 2.8%; branch 1 at q = (1/11, 0, 1/11), ×12, 10 cm⁻¹, 1.6 km/s, 36 ps, 2.6%; branch 2 at q = (1/11, 0, 0), ×6, 9 cm⁻¹, 1.9 km/s, 34 ps, 2.2%; branch 3 at q = (0, 0, 1/11), ×2, 9 cm⁻¹, 2.1 km/s, 58 ps, 1.4%; branch 1 at q = (1/11, 0, 2/11), ×12, 13 cm⁻¹, 1.6 km/s, 19 ps, 1.2%; branch 3 at q = (2/11, 0, 1/11), ×12, 30 cm⁻¹, 2.9 km/s, 5.7 ps, 1.1%. The modes nearest Γ also stand for the longer waves that the mesh misses, so their shares, and those of the lowest frequencies, depend on the mesh.", "It would be 16% higher without four-phonon scattering, the same with one isotope of each element, and 2% lower by relaxation times, which treat every collision as resisting the flow. Tunnelling between modes gives 19% of it, or 0.15 W/(m K), which is left out of the shares of the heat above. Our own correction for the longest sound waves, which phono3py's mesh samples poorly, gives 7% of the conductivity. In grains of 100 nm, whose walls scatter every phonon, it is 0.70 W/(m K), or 86% as much. That includes 0.15 W/(m K) of tunnelling, which was calculated again with the walls' scattering added to the modes' widths. Of the heat in those grains, tunnelling aside, half is carried below 32 cm⁻¹ and nine tenths below 62, and the lowest three branches carry 74%. With tunnelling, the conductivity within such a grain is 0.93 W/(m K) along a, 0.93 along b and 0.25 along c. Tunnelling isn't calculated again for the mean values without four-phonon scattering and with one isotope of each element, but is held at 0.15 W/(m K).", "By the fitted force constants, the lowest optical mode at Γ is 52 cm⁻¹, moving the atoms mostly perpendicular to c, with 83% of its kinetic energy on I and 14% on Ge; and the lowest mode of the waves that double the cell, at A, is 18 cm⁻¹, moving the atoms mostly perpendicular to c, with 85% of its kinetic energy on I. Under 40 cm⁻¹ the fit can be off by tens of cm⁻¹, and can hide a weak instability. A mode can be low because its atoms are heavy, so these shares needn't show which atom is held most loosely.", "At 600 K its phonons are strongly damped. Heat then also shifts their frequencies, which is left out, and can change the value by a third or more.", "A separate calculation of its harmonic spectrum, by frozen waves, found no imaginary mode at its own wavevectors."]}, "run_times": {"this_property": ["Drawing of randomly displaced supercells: 1 s on 4 vCPUs (AMD EPYC).", "r²SCAN+rVV10 single point, 40 runs: from 16 s (27 atoms, 2 k-points) to 47 s (45 atoms, 2 k-points) on 4 vCPUs (Intel Xeon), summing to 19 min.", "r²SCAN+rVV10 single point, 64 runs: from 5 s (36 atoms, 4 k-points) to 26 s (45 atoms, 2×2×2 k-mesh) on 16 vCPUs, summing to 14 min.", "r²SCAN DFPT permittivity and Born charges with their ground state (9 atoms, 4×4×4 k-mesh, further k-points of its own for the field's response): 18 s on 16 vCPUs (Intel Xeon).", "phono3py and FourPhonon, phonon Boltzmann transport with three-phonon scattering and randomly sampled four-phonon processes, after a fit of force constants to given forces (9 atoms, 1,331 three-phonon q-points): 3.6 min on 16 vCPUs (Intel Xeon).", "Together these used 6.2 vCPU-hours."]}}